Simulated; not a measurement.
{"formula": "RuP4", "space_group": "P2_1/c", "property": "Mössbauer parameters", "of": {"nucleus": "99Ru"}, "method": {"name": "r²SCAN", "program": "dft", "known_error": "In our tests its isomer shifts missed 11 measured ones by 0.06 mm/s on average, of a range of 1.9."}, "notes": ["The parameters are for atoms at rest. Velocities are for the γ ray of 89.4 keV. The coupling is eQVzz, for the excited level's tabulated quadrupole moment Q of +231 mb (Stone, IAEA, INDC(NDS)-0833, 2021).", "The isomer shift is against Ru metal, from the density at the nucleus by a straight line that is fitted to the measured shifts of 11 sites. Four of those are complex ions, which we calculated in salts of our own choice. We haven't compared this nucleus's calculated couplings with measured ones."], "caution": "The crystal's structure or ground state is in some doubt; see the notes after the results.", "values": {"sites": {"Ru": {"isomer_shift_mm_per_s": -0.33, "quadrupole_coupling_mm_per_s": 0.92, "Vzz_1e21_V_per_m2": 11.9, "asymmetry": 0.68, "Vzz_axis": "towards a neighbouring P"}}}, "structure": {"cell": {"a": 4.703, "b": 4.691, "c": 7.122, "beta": 99.49}, "sites": [["Ru", "2a", 0, 0, 0], ["P", "4e", 0.2151, 0.1911, 0.7485], ["P", "4e", 0.3797, 0.6493, 0.0888]], "relaxed_in": "r²SCAN", "starting_structure": "a calculated one from the Materials Project"}, "ground_state": {"method": "r²SCAN", "program": "dft", "energy_above_hull_meV_per_atom": 17, "magnetic_order": "none"}, "notes_on_the_results": {"notes": ["By Löwdin's projections, Ru's d orbitals hold 7.49 electrons, and dxy + dx²−y² − (dxz + dyz)/2 − dz² is +0.09, with z along the axis of Vzz. These counts move charge from anions to cations, so they compare only between sites with like neighbours, and to about 0.03 electron. A positive imbalance makes Vzz more positive, but uneven p orbitals, which aren't counted, often outweigh it.", "The remaining notes are on the crystal's structure and ground state.", "The crystal lies 17 meV per atom above another structure of this formula, a measured one (COD 1534314) in space group P-1.", "At its size, the gap in r²SCAN is typically 20 to 40% too narrow, by our tests, and can be under half the real one."]}, "run_times": {"this_property": ["r²SCAN single point with electric field gradients (10 atoms, 252 k-points): 11 s on 4 vCPUs (AMD EPYC).", "r²SCAN single point (10 atoms, 252 k-points): 12 s on 4 vCPUs (AMD EPYC).", "Together these used 92 vCPU-seconds."]}}